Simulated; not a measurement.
{"formula": "MoCrAs2", "space_group": "Imm2", "property": "band gap", "method": {"name": "HSE06, without phonons or spin–orbit coupling", "program": "dft", "known_error": "In our tests HSE06 closed several narrow gaps, of up to 0.3 eV, and an optical one of 0.75 eV. A zero can also be false where the real crystal has a lower symmetry."}, "notes": ["The run keeps the crystal's symmetry, so it could miss a gap that needs orbitals or charges to order.", "The remaining notes are on the crystal's structure and ground state.", "r²SCAN puts the magnetic metals Cr, Fe and Co too low in energy beside many of their compounds, so one that has been made can seem unstable, most of all where that element is among its competing phases.", "r²SCAN can give a metal moments that are too large, or that the real one lacks, and can choose the wrong order."], "caution": "The crystal's structure or ground state is in some doubt; see the notes after the results.", "structure": {"cell": {"a": 3.329, "b": 3.377, "c": 11.269}, "sites": [["Mo", "2a", 0, 0, 0], ["Cr", "2b", 0, 0.5, 0.2403], ["As", "2a", 0, 0, 0.4092], ["As", "2b", 0, 0.5, 0.6689]], "relaxed_in": "r²SCAN", "starting_structure": "a calculated one from the Alexandria database"}, "values": {"band_gap_eV": 0.0}, "ground_state": {"method": "r²SCAN", "program": "dft", "energy_above_hull_meV_per_atom": 146, "band_gap_eV": 0.0, "magnetic_order": "antiferromagnetic"}, "notes_on_the_results": {"notes": ["The remaining notes are on the crystal's structure and ground state.", "Another structure of this formula, one from the Materials Project in space group Pmc2_1, lies 56 meV per atom below the crystal."]}, "run_times": {"this_property": ["HSE06 single point with band energies (8 atoms, 120 k-points, bands at 13 k-points, spin-polarised): 86 s on 16 vCPUs (Intel Xeon).", "HSE06 single point (8 atoms, 120 k-points, spin-polarised): 34 s on 16 vCPUs (Intel Xeon).", "Together these used 32 vCPU-minutes."]}}